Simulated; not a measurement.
{"material": "amorphous SiO₂/largely crystalline HfO₂ with an oxide layer of 75% Ra and 25% Y", "family": "dipole layers between amorphous silica and largely crystalline hafnia", "design": {"dopant": "Ra", "codopant": "Y", "share": 25}, "added_cations_1e14_per_cm2": {"Ra": 5.44, "Y": 1.81}, "method": "Learned potentials made this structure. NEP89 quenched the two films, and PET-MAD relaxed them, and then, with every mass set to 25 u, melted the middle of the stack at 5000 K, held it at 3200 K for 4.5 ps, cooled it to 1400 K in 9 ps and then to 100 K, and relaxed it. r²SCAN at 500 eV (PAW, Γ point, dipole correction) then relaxed it for up to 12 steps, towards 0.12 eV/Å. Atoms tagged 0 stayed where the potentials put them, and those tagged 2 moved as one body. The undoped stacks' and crystalline oxides' values were calculated beforehand in the DFT code, with the same PAW files. A threshold shift is the vacuum step of a blank, which is the same stack with a layer of HfO₂, less this stack's.", "check_against_measurements": "This method missed its check: for six elements, differences between mean shifts were 0.32 V off, where 0.25 was allowed and predicting no change gives 0.44. That supports a large change's direction, and not its size. The other quantities are unchecked. No measured shift was compared for Ra. Measured with Y alone, in other stacks: −0.14 V for 0.1 nm of its oxide, and −0.22 V for 0.7 nm (Zheng et al., IEEE Transactions on Electron Devices, 2022).", "limits": "There is no silicon channel, gate metal or fixed charge, and the layer was put at the interface by hand. The potentials have no explicit long-range electrostatics. PET-MAD's energies favour large dipoles more than r²SCAN's do, so it probably exaggerates differences between layers. The slab's free faces can set its gap. The melt's height is fixed by an assumed volume for each oxide, which the added thickness mostly repeats.", "note": "This is one small glass. Its step scatters from glass to glass by 0.6 to 1.2 V, depending on the layer, so only the mean of many is a prediction. A state's shares are as the DFT code divides it among the atoms, and another division would give other shares.", "zero_of_the_shifts": "The blank only adds HfO₂ to HfO₂, which should shift nothing, yet its vacuum step lies 0.26 ± 0.05 V from that of the stack with no layer, for an unknown cause. So the zero of these shifts is unsure by about that much, and those from the blank were mostly more negative than the measured ones.", "threshold_shift_of_all_cells_V": {"mean": -0.952, "standard_error": 0.089, "cells": 128, "mean_from_the_stack_with_no_layer": -0.687}, "r2SCAN": {"vacuum_step_hafnia_less_silica_eV": -0.598, "slab_gap_eV": 4.028, "highest_filled_state_shares": {"O": 0.92, "Si": 0.0, "Hf": 0.03, "Ra": 0.06, "Y": 0.0}, "lowest_empty_state_shares": {"O": 0.58, "Si": 0.05, "Hf": 0.15, "Ra": 0.19, "Y": 0.03}, "threshold_shift_V": -0.37, "largest_force_left_eV_per_angstrom": 0.163, "dopants": {"Ra": {"effective_coordination_number": 6.73, "oxygen_bond_angstrom": 2.808, "share_of_its_oxygens_on_Si": 0.25, "share_of_its_oxygens_on_Hf": 0.89}, "Y": {"effective_coordination_number": 5.34, "oxygen_bond_angstrom": 2.28, "share_of_its_oxygens_on_Si": 0.3, "share_of_its_oxygens_on_Hf": 0.8}}, "Si_O_Si_bridges": 42, "oxygens_on_one_Si": 12, "O_O_bonds": 0}, "structure_from_the_learned_potentials": {"cell_angstrom": [10.5, 10.5, 30.0], "elements": "O O O Si O O Si O O Si Si Si O O Si Si O Si O Si O Si Si Si O O Si O Si O O O Si Si O O Si O O Si O O Si O O O O O O O O O O Si O Si Si O O Si O O O O O O O O Si O O O O Hf Hf O O O O O O O O Hf Hf O O Hf O O O Hf O O O O Hf Hf O O O O Hf O Hf O O O Hf O Hf Hf O O O O O Hf Hf Hf O O O Hf Hf O O Hf O Hf O O O Hf O Hf O O O O Hf O Hf O Ra Y Ra O Ra O O Ra O Ra O Y O O O O Ra", "tags": "01101111001111000100001000001101110101111011110100001100111001111000101021211221222121121211111111222211122221221211122112212211122222112112221111111111111111111", "positions_angstrom": [[9.99, 1.163, 5.648], [7.628, 3.204, 9.81], [7.71, 5.425, 13.388], [6.334, 0.602, 7.438], [10.357, 8.462, 9.621], [9.014, 1.118, 9.897], [10.03, 1.583, 11.064], [2.93, 1.137, 11.792], [8.33, 4.993, 8.141], [7.31, 4.896, 9.405], [1.244, 2.686, 9.004], [4.777, 8.84, 10.192], [6.658, 1.224, 11.147], [0.534, 2.76, 10.489], [10.016, 8.405, 8.029], [2.273, 7.023, 7.258], [2.165, 5.665, 6.36], [6.579, 5.541, 12.18], [5.89, 4.426, 8.724], [10.462, 2.546, 6.437], [2.137, 4.033, 8.43], [7.879, 7.685, 6.215], [3.65, 0.886, 13.221], [8.198, 4.75, 6.524], [9.816, 9.944, 7.528], [5.176, 10.099, 6.886], [4.969, 8.501, 7.108], [7.59, 0.715, 6.42], [4.486, 3.852, 11.236], [7.269, 5.841, 10.708], [8.616, 7.689, 7.652], [2.572, 1.388, 14.338], [2.223, 4.879, 12.85], [10.131, 9.178, 11.057], [2.608, 6.528, 8.783], [5.98, 3.981, 12.048], [9.007, 10.452, 6.203], [3.385, 3.784, 12.41], [4.253, 5.246, 10.445], [7.484, 1.505, 9.793], [4.438, 2.567, 10.286], [3.49, 7.952, 6.664], [8.019, 6.744, 14.33], [0.211, 8.262, 12.258], [0.315, 0.153, 11.293], [8.508, 9.272, 11.27], [8.546, 9.016, 5.451], [1.041, 4.096, 13.57], [6.987, 0.029, 8.803], [0.841, 7.789, 7.307], [8.214, 6.169, 5.681], [1.482, 3.083, 6.077], [3.654, 7.801, 10.909], [7.28, 9.149, 12.241], [6.249, 7.796, 6.37], [5.566, 3.624, 7.325], [3.046, 6.336, 10.329], [7.656, 7.982, 13.354], [2.35, 1.492, 9.164], [2.477, 4.132, 6.845], [10.492, 2.224, 8.02], [9.258, 2.014, 12.456], [5.979, 8.819, 11.312], [4.226, 10.327, 9.966], [9.746, 5.199, 17.592], [5.664, 2.043, 7.638], [4.088, 3.887, 6.697], [4.992, 8.235, 8.697], [3.482, 1.23, 10.283], [6.736, 4.058, 6.277], [1.98, 5.815, 11.464], [9.41, 3.754, 6.094], [3.53, 0.422, 22.535], [8.578, 0.766, 20.172], [2.117, 5.678, 23.02], [7.398, 2.294, 20.881], [10.406, 10.47, 19.886], [8.738, 2.18, 24.5], [8.74, 9.176, 24.501], [2.19, 5.595, 20.893], [1.002, 0.429, 22.735], [6.253, 3.93, 22.735], [0.68, 9.179, 24.547], [5.596, 7.442, 16.928], [10.034, 0.428, 24.127], [7.405, 5.694, 20.829], [4.922, 7.878, 15.089], [2.118, 9.178, 23.02], [2.114, 3.416, 18.657], [8.739, 5.68, 24.502], [7.952, 0.968, 18.318], [7.362, 7.608, 20.111], [7.054, 4.02, 18.327], [3.929, 9.774, 13.319], [7.162, 10.372, 13.316], [5.409, 6.474, 12.705], [3.518, 7.118, 20.344], [6.345, 3.97, 20.096], [8.781, 7.423, 22.542], [3.488, 9.176, 24.493], [8.782, 0.424, 22.544], [0.679, 2.179, 24.548], [9.183, 7.021, 17.336], [9.829, 2.496, 19.431], [7.088, 1.821, 12.995], [6.254, 0.431, 22.734], [3.528, 3.926, 22.537], [1.0, 3.928, 22.732], [4.781, 7.428, 24.122], [2.262, 8.824, 20.786], [7.37, 9.179, 23.028], [2.116, 2.179, 23.019], [7.278, 6.644, 15.777], [5.927, 2.179, 24.548], [5.36, 7.858, 19.942], [10.269, 10.318, 14.604], [4.515, 5.846, 17.054], [4.781, 0.427, 24.12], [10.034, 3.928, 24.126], [0.27, 8.523, 14.187], [2.081, 2.127, 20.881], [1.003, 7.428, 22.734], [6.254, 7.43, 22.736], [3.222, 3.826, 20.319], [4.781, 3.928, 24.121], [5.928, 5.678, 24.549], [2.396, 7.392, 18.698], [3.894, 7.723, 13.485], [4.656, 5.272, 20.13], [7.368, 2.18, 23.026], [3.486, 2.176, 24.49], [3.488, 5.68, 24.492], [0.681, 5.677, 24.546], [10.033, 7.428, 24.126], [2.128, 8.181, 14.57], [0.917, 8.804, 19.166], [3.53, 7.424, 22.535], [4.8, 2.68, 19.976], [7.522, 9.491, 20.762], [8.778, 3.927, 22.544], [7.369, 5.679, 23.028], [5.928, 9.181, 24.548], [1.148, 1.675, 19.195], [9.581, 7.55, 19.382], [3.035, 10.031, 16.182], [8.829, 3.0, 17.478], [10.097, 5.007, 20.405], [5.068, 1.703, 13.477], [4.713, 0.059, 20.056], [3.009, 5.861, 13.899], [7.361, 7.561, 18.109], [7.608, 10.357, 16.015], [0.035, 2.33, 16.366], [1.963, 5.546, 16.712], [9.525, 7.025, 14.938], [0.404, 2.036, 14.297], [5.232, 9.332, 17.371], [2.019, 10.497, 18.498], [0.201, 8.297, 17.145], [7.483, 2.33, 14.951], [5.365, 4.046, 15.272]]}, "structure_after_r2SCAN": {"cell_angstrom": [10.5, 10.5, 30.0], "elements": "O O O Si O O Si O O Si Si Si O O Si Si O Si O Si O Si Si Si O O Si O Si O O O Si Si O O Si O O Si O O Si O O O O O O O O O O Si O Si Si O O Si O O O O O O O O Si O O O O Hf Hf O O O O O O O O Hf Hf O O Hf O O O Hf O O O O Hf Hf O O O O Hf O Hf O O O Hf O Hf Hf O O O O O Hf Hf Hf O O O Hf Hf O O Hf O Hf O O O Hf O Hf O O O O Hf O Hf O Ra Y Ra O Ra O O Ra O Ra O Y O O O O Ra", "tags": "01101111001111000100001000001101110101111011110100001100111001111000101021211221222121121211111111222211122221221211122112212211122222112112221111111111111111111", "positions_angstrom": [[9.99, 1.163, 5.648], [7.647, 3.226, 9.8], [7.597, 5.359, 13.265], [6.334, 0.602, 7.438], [10.336, 8.438, 9.617], [9.03, 1.144, 9.854], [10.033, 1.556, 11.038], [2.917, 1.124, 11.695], [8.33, 4.993, 8.141], [7.31, 4.896, 9.405], [1.246, 2.679, 8.994], [4.733, 8.851, 10.17], [6.641, 1.265, 11.11], [0.56, 2.736, 10.479], [10.016, 8.405, 8.029], [2.273, 7.023, 7.258], [2.165, 5.665, 6.36], [6.466, 5.515, 12.085], [5.89, 4.426, 8.724], [10.462, 2.546, 6.437], [2.137, 4.033, 8.43], [7.879, 7.685, 6.215], [3.619, 0.9, 13.147], [8.198, 4.75, 6.524], [9.816, 9.944, 7.528], [5.176, 10.099, 6.886], [4.969, 8.501, 7.108], [7.59, 0.715, 6.42], [4.415, 3.826, 11.138], [7.224, 5.873, 10.659], [8.616, 7.689, 7.652], [2.516, 1.429, 14.226], [2.198, 4.84, 12.79], [10.065, 9.15, 11.058], [2.608, 6.528, 8.783], [5.883, 3.964, 11.944], [9.007, 10.452, 6.203], [3.254, 3.704, 12.235], [4.203, 5.246, 10.388], [7.481, 1.525, 9.794], [4.406, 2.553, 10.163], [3.49, 7.952, 6.664], [7.866, 6.698, 14.16], [0.045, 8.231, 12.277], [0.295, 0.114, 11.236], [8.45, 9.321, 11.173], [8.546, 9.016, 5.451], [1.02, 4.105, 13.578], [6.987, 0.029, 8.803], [0.841, 7.789, 7.307], [8.214, 6.169, 5.681], [1.482, 3.083, 6.077], [3.598, 7.821, 10.864], [7.224, 9.188, 12.18], [6.249, 7.796, 6.37], [5.566, 3.624, 7.325], [3.01, 6.344, 10.327], [7.554, 7.978, 13.237], [2.325, 1.464, 9.074], [2.477, 4.132, 6.845], [10.492, 2.224, 8.02], [9.275, 1.998, 12.417], [5.913, 8.866, 11.276], [4.186, 10.326, 9.861], [9.471, 5.13, 17.138], [5.664, 2.043, 7.638], [4.088, 3.887, 6.697], [4.992, 8.235, 8.697], [3.461, 1.217, 10.2], [6.736, 4.058, 6.277], [1.933, 5.836, 11.447], [9.41, 3.754, 6.094], [3.168, 0.522, 21.958], [8.282, 0.915, 19.663], [1.755, 5.778, 22.443], [6.957, 2.382, 20.345], [9.982, 10.498, 19.101], [8.376, 2.28, 23.922], [8.378, 9.276, 23.924], [1.878, 5.728, 20.289], [0.64, 0.529, 22.157], [5.891, 4.03, 22.158], [0.318, 9.28, 23.969], [5.389, 7.513, 16.928], [9.672, 0.528, 23.55], [7.111, 5.754, 20.281], [4.77, 7.856, 15.024], [1.756, 9.278, 22.443], [1.788, 3.615, 18.073], [8.377, 5.78, 23.925], [7.489, 1.128, 17.9], [7.252, 7.688, 19.683], [6.712, 4.122, 17.746], [3.879, 9.789, 13.24], [7.141, 10.404, 13.253], [5.348, 6.492, 12.596], [3.289, 7.17, 19.784], [5.986, 4.058, 19.53], [8.419, 7.523, 21.965], [3.126, 9.276, 23.916], [8.42, 0.524, 21.966], [0.318, 2.279, 23.97], [9.0, 6.97, 16.91], [9.448, 2.55, 19.018], [7.023, 1.853, 12.985], [5.892, 0.531, 22.157], [3.167, 4.026, 21.96], [0.639, 4.028, 22.155], [4.42, 7.528, 23.544], [1.939, 8.886, 20.28], [7.008, 9.28, 22.45], [1.754, 2.28, 22.442], [7.1, 6.615, 15.587], [5.566, 2.279, 23.971], [5.201, 7.78, 19.22], [10.272, 10.353, 14.458], [4.301, 5.898, 16.951], [4.419, 0.528, 23.543], [9.672, 4.028, 23.549], [0.159, 8.5, 14.237], [1.686, 2.301, 20.279], [0.641, 7.528, 22.156], [5.893, 7.53, 22.159], [2.862, 3.89, 19.739], [4.42, 4.028, 23.544], [5.566, 5.778, 23.972], [2.317, 7.655, 18.094], [3.832, 7.711, 13.401], [4.364, 5.341, 19.8], [7.006, 2.28, 22.449], [3.125, 2.277, 23.913], [3.126, 5.78, 23.914], [0.319, 5.777, 23.969], [9.672, 7.528, 23.549], [2.02, 8.043, 14.36], [0.722, 8.928, 18.669], [3.169, 7.524, 21.958], [4.44, 2.818, 19.19], [7.181, 9.576, 20.265], [8.417, 4.027, 21.966], [7.007, 5.779, 22.451], [5.566, 9.281, 23.971], [0.755, 1.833, 18.396], [9.474, 7.553, 18.907], [2.959, 9.956, 15.952], [8.447, 3.023, 16.974], [9.82, 5.003, 19.899], [5.03, 1.715, 13.427], [4.51, 0.212, 19.534], [3.085, 5.742, 13.819], [7.311, 7.79, 17.704], [7.554, 10.136, 15.904], [-0.01, 2.151, 16.443], [1.736, 5.666, 16.225], [9.395, 6.87, 14.701], [0.368, 1.985, 14.26], [5.164, 9.486, 17.097], [1.796, 10.629, 18.092], [-0.002, 8.308, 16.553], [7.59, 2.405, 14.876], [5.231, 4.195, 15.288]]}, "run_times": ["melt and quench of 2 cells with the learned potential PET-MAD, 64 runs (161 atoms): 4,298 to 8,013 s each on 4 vCPUs (AMD EPYC).", "r²SCAN relaxation, 128 runs (161 atoms): 317 to 2,439 s each on 16 vCPUs (AMD EPYC, Intel Xeon).", "HSE06 single point, 4 runs (161 atoms): 705 to 939 s each on 16 vCPUs (AMD EPYC, Intel Xeon)."]}